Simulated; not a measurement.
{"formula": "Na2PHS4", "space_group": "Pmn2_1", "property": "effective masses", "method": {"name": "r²SCAN+rVV10 without spin–orbit coupling or phonons, as the bare bands' conductivity masses, averaged over each edge's carriers at 300 K", "program": "The DFT code and BoltzTraP2 26.3.1", "known_error": "In our tests against HSE06 with spin–orbit coupling, r²SCAN's mean masses were 8% off for the electrons of 12 semiconductors and 13% off for the holes of nine, which were mostly too light."}, "notes": ["A carrier's mass is the harmonic mean over directions.", "The distance to the next band is the least at one k-point, among the states within 0.1 eV of the edge.", "Coordinates of k are in the reciprocal axes of the conventional cell.", "The remaining notes are on the crystal's structure and ground state.", "The gap in r²SCAN+rVV10 is typically 20 to 30% too narrow, by our tests."], "caution": "The crystal's structure or ground state is in some doubt; see the notes after the results.", "values": {"electron_mass_mₑ": 0.82, "electron_masses_by_direction_mₑ": {"along c": 0.5, "along b": 0.93, "along a": 1.8}, "electron_density_of_states_mass_mₑ": 1.4, "effective_density_of_conduction_states_at_300_K_per_cm3": 4.2e+19, "conduction_bottom_at": "near k = (0, 0, 0.47)", "distance_to_the_next_conduction_band_eV": 0.0, "hole_mass_mₑ": 1.6, "hole_masses_by_direction_mₑ": {"along b": 0.65, "along a": 4.1, "along c": 26}, "hole_density_of_states_mass_mₑ": 3.3, "effective_density_of_valence_states_at_300_K_per_cm3": 1.5e+20, "valence_top_at": "zone-boundary point k = (0, 0.5, 0)", "distance_to_the_next_valence_band_eV": 0.0}, "structure": {"cell": {"a": 10.594, "b": 5.997, "c": 5.734}, "sites": [["Na", "4b", 0.252, 0.2552, 0], ["P", "2a", 0, 0.6192, 0.0591], ["H", "2a", 0, 0.3729, 0.4471], ["S", "2a", 0, 0.3041, 0.9448], ["S", "2a", 0, 0.5961, 0.437], ["S", "4b", 0.1674, 0.774, 0.9927]], "relaxed_in": "r²SCAN+rVV10", "starting_structure": "a calculated one from the Alexandria database"}, "ground_state": {"method": "r²SCAN+rVV10", "program": "dft", "energy_above_hull_meV_per_atom": 62, "magnetic_order": "none"}, "notes_on_the_results": {"notes": ["The remaining notes are on the crystal's structure and ground state.", "The crystal's relaxation moved far from the starting structure."]}, "run_times": {"this_property": ["r²SCAN+rVV10 single point with band energies, 6 runs (16 atoms, 36 k-points): from 6 s (bands at 36 k-points) to 31 s (bands at 320 k-points) on 16 vCPUs, summing to 78 s.", "r²SCAN+rVV10 single point with band energies (16 atoms, 36 k-points, bands at 1 k-point): 8 s on 4 vCPUs (Intel Xeon).", "BoltzTraP2, band interpolation and Boltzmann transport (16 atoms, 6 bands, 593 irreducible k-points): 11 s on 4 vCPUs (Intel Xeon).", "Together these used 22 vCPU-minutes."]}}